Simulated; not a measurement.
{"formula": "Li3FeHP2O8", "space_group": "P-1", "property": "electric field gradients and quadrupole couplings", "method": {"name": "r²SCAN+U (U = 2.5 eV on Fe)", "program": "dft", "known_error": "In our tests on 74 crystals, none a known magnet or with a U, 83 quadrupole couplings lay typically 10% from the measured ones, but small ones can be far off, and in four salts with nearly degenerate d orbitals Fe's Mössbauer splittings were mostly 1.6 to 3 times too large."}, "notes": ["The gradients are for atoms at rest. Vzz is the tensor's principal value of largest size. A coupling is the size of eQVzz/h, for the isotope's tabulated quadrupole moment Q (Stone, IAEA, INDC(NDS)-0833, 2021). A site's number counts its element's sites in the structure's order.", "The gradients are those of the magnetic state, whose order, uneven filling of the orbitals or slight distortion can give a site a gradient or an asymmetry that the structure's symmetry forbids. Where it makes a site's atoms differ, the largest is given. An NQR line leaves out the hyperfine field of that order, which would split it.", "Our tests had no ²H. Where water or a CH₃, NH₃ or NH₄ group turns, a measured coupling is an average, and can be far smaller.", "The remaining notes are on the crystal's structure and ground state.", "In our tests on oxides, the gap in r²SCAN with a U missed measured ones by 0.5 eV on average, and was about as often too wide as too narrow.", "r²SCAN+U can choose the wrong magnetic order, or give one to a crystal that really has none."], "caution": "Some of these results are doubtful; see the notes after them.", "values": {"sites": {"Li1": {"Vzz_1e21_V_per_m2": -0.117, "asymmetry": 0.68, "Vzz_axis": "at 17° to its shortest bond (to O)", "isotope": "7Li", "quadrupole_coupling_size_MHz": 0.113, "highest_NQR_line_MHz": 0.061}, "Li2": {"Vzz_1e21_V_per_m2": 0.27, "asymmetry": 0.5, "Vzz_axis": "at 81° to its shortest bond (to O)", "isotope": "7Li", "quadrupole_coupling_size_MHz": 0.26, "highest_NQR_line_MHz": 0.135}, "Fe": {"Vzz_1e21_V_per_m2": 15.9, "asymmetry": 0.27}, "H": {"Vzz_1e21_V_per_m2": 0.45, "asymmetry": 0.91, "isotope": "2H", "quadrupole_coupling_size_MHz": 0.031, "highest_NQR_line_MHz": 0.03}, "P": {"Vzz_1e21_V_per_m2": 2.22, "asymmetry": 0.44}, "O1": {"Vzz_1e21_V_per_m2": 8.83, "asymmetry": 0.69, "isotope": "17O", "quadrupole_coupling_size_MHz": 5.46, "highest_NQR_line_MHz": 1.52}, "O2": {"Vzz_1e21_V_per_m2": 9.37, "asymmetry": 0.4, "isotope": "17O", "quadrupole_coupling_size_MHz": 5.8, "highest_NQR_line_MHz": 1.69}, "O3": {"Vzz_1e21_V_per_m2": 8.92, "asymmetry": 0.11, "isotope": "17O", "quadrupole_coupling_size_MHz": 5.52, "highest_NQR_line_MHz": 1.65}, "O4": {"Vzz_1e21_V_per_m2": 8.85, "asymmetry": 0.11, "isotope": "17O", "quadrupole_coupling_size_MHz": 5.48, "highest_NQR_line_MHz": 1.64}}}, "structure": {"cell": {"a": 4.963, "b": 5.016, "c": 6.173, "alpha": 88.82, "beta": 89.61, "gamma": 67.66}, "sites": [["Li", "1a", 0, 0, 0], ["Li", "2i", 0.379, 0.2225, 0.7452], ["Fe", "1b", 0, 0, 0.5], ["H", "1c", 0, 0.5, 0], ["P", "2i", 0.3582, 0.3598, 0.2531], ["O", "2i", 0.216, 0.2953, 0.0433], ["O", "2i", 0.2391, 0.2484, 0.4492], ["O", "2i", 0.2742, 0.6876, 0.2608], ["O", "2i", 0.3123, 0.8094, 0.7637]], "relaxed_in": "r²SCAN+U (U = 2.5 eV on Fe)", "starting_structure": "a calculated one from the Materials Project"}, "ground_state": {"method": "r²SCAN+U", "program": "dft", "energy_above_hull_meV_per_atom": 30, "magnetic_order": "antiferromagnetic"}, "notes_on_the_results": {"notes": ["Where the asymmetry is near 1, Vzz's sign and axis say little.", "The remaining notes are on the crystal's structure and ground state.", "The electrons with a U may settle in several states, and this is the lowest that a search found in this cell."]}, "run_times": {"this_property": ["r²SCAN+U single point with electric field gradients (30 atoms, 160 k-points, spin-polarised): 45 s on 16 vCPUs (Intel Xeon)."]}}